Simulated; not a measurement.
{"material": "amorphous SiO₂/largely crystalline HfO₂ with an oxide layer of 75% In and 25% Ca", "family": "dipole layers between amorphous silica and largely crystalline hafnia", "design": {"dopant": "Ca", "codopant": "In", "share": 75}, "added_cations_1e14_per_cm2": {"Ca": 1.81, "In": 5.44}, "method": "Learned potentials made this structure. NEP89 quenched the two films, and PET-MAD relaxed them, and then, with every mass set to 25 u, melted the middle of the stack at 5000 K, held it at 3200 K for 4.5 ps, cooled it to 1400 K in 9 ps and then to 100 K, and relaxed it. r²SCAN at 500 eV (PAW, Γ point, dipole correction) then relaxed it for up to 12 steps, towards 0.12 eV/Å. Atoms tagged 0 stayed where the potentials put them, and those tagged 2 moved as one body. The undoped stacks' and crystalline oxides' values were calculated beforehand in the DFT code, with the same PAW files. A threshold shift is the vacuum step of a blank, which is the same stack with a layer of HfO₂, less this stack's.", "check_against_measurements": "This method missed its check: for six elements, differences between mean shifts were 0.32 V off, where 0.25 was allowed and predicting no change gives 0.44. That supports a large change's direction, and not its size. The other quantities are unchecked. No measured shift was compared for Ca. No measured shift was compared for In.", "limits": "There is no silicon channel, gate metal or fixed charge, and the layer was put at the interface by hand. The potentials have no explicit long-range electrostatics. PET-MAD's energies favour large dipoles more than r²SCAN's do, so it probably exaggerates differences between layers. The slab's free faces can set its gap. The melt's height is fixed by an assumed volume for each oxide, which the added thickness mostly repeats.", "note": "This is one small glass. Its step scatters from glass to glass by 0.6 to 1.2 V, depending on the layer, so only the mean of many is a prediction. A state's shares are as the DFT code divides it among the atoms, and another division would give other shares.", "zero_of_the_shifts": "The blank only adds HfO₂ to HfO₂, which should shift nothing, yet its vacuum step lies 0.26 ± 0.05 V from that of the stack with no layer, for an unknown cause. So the zero of these shifts is unsure by about that much, and those from the blank were mostly more negative than the measured ones.", "threshold_shift_of_all_cells_V": {"mean": -0.485, "standard_error": 0.079, "cells": 127, "mean_from_the_stack_with_no_layer": -0.219}, "r2SCAN": {"vacuum_step_hafnia_less_silica_eV": -1.591, "slab_gap_eV": 2.451, "highest_filled_state_shares": {"O": 0.94, "Si": 0.04, "Hf": 0.0, "Ca": 0.02, "In": 0.0}, "lowest_empty_state_shares": {"O": 0.55, "Si": 0.02, "Hf": 0.07, "Ca": 0.01, "In": 0.35}, "threshold_shift_V": -0.049, "largest_force_left_eV_per_angstrom": 0.05, "dopants": {"Ca": {"effective_coordination_number": 4.3, "oxygen_bond_angstrom": 2.35, "share_of_its_oxygens_on_Si": 0.7, "share_of_its_oxygens_on_Hf": 0.5}, "In": {"effective_coordination_number": 4.72, "oxygen_bond_angstrom": 2.129, "share_of_its_oxygens_on_Si": 0.33, "share_of_its_oxygens_on_Hf": 0.71}}, "Si_O_Si_bridges": 43, "oxygens_on_one_Si": 11, "O_O_bonds": 0}, "HSE06_on_that_structure": {"vacuum_step_hafnia_less_silica_eV": -1.694, "slab_gap_eV": 3.564}, "structure_from_the_learned_potentials": {"cell_angstrom": [10.5, 10.5, 29.0], "elements": "O O Si O Si O Si O O O O Si O Si O O Si O O O O O O Si O O O O Si O O O Si Si Si O O Si O O Si O Si O O Si Si O O Si O Si Si O Si Si O O O O O O O O O O O Si O O Si Si O O Hf Hf O O O Hf Hf O O O O Hf Hf O Hf O Hf Hf O O O O O O O Hf Hf O O O O O O O O O Hf Hf O O O Hf Hf O O Hf O Hf O O O O Hf O Hf Hf O Hf Hf O O O O O Hf O Hf O O O O O Ca O In O In In In O O In O Ca O O In O O", "tags": "0000110011101101010100000011000010000101101100111010111101000110010010101112212211121221222121112122111121111221121212222122211122211222121212211111111111111111111", "positions_angstrom": [[2.664, 7.051, 7.6], [5.564, 3.476, 8.071], [6.219, 0.589, 7.101], [2.446, 10.055, 9.011], [5.324, 2.491, 11.478], [6.591, 2.442, 10.454], [6.163, 3.412, 6.57], [1.375, 8.033, 5.567], [9.716, 10.347, 16.485], [6.72, 6.724, 10.252], [0.059, 7.408, 12.389], [8.824, 4.387, 7.388], [5.11, 6.052, 12.322], [9.202, 2.327, 12.178], [7.292, 1.156, 8.213], [0.864, 5.502, 10.651], [5.41, 6.345, 6.077], [4.092, 6.982, 9.997], [6.736, 7.254, 5.768], [0.012, 10.066, 10.228], [0.376, 8.959, 7.818], [8.032, 5.595, 8.068], [9.531, 3.603, 8.629], [0.558, 3.048, 8.651], [3.46, 4.846, 8.649], [6.916, 9.828, 6.366], [6.947, 4.024, 15.07], [10.235, 3.461, 20.053], [0.179, 8.973, 6.22], [4.008, 6.889, 5.383], [3.392, 2.081, 8.671], [5.607, 4.732, 5.753], [0.88, 4.069, 11.331], [7.649, 8.38, 6.558], [3.836, 6.4, 8.526], [9.908, 4.815, 6.248], [5.872, 1.86, 6.104], [8.29, 0.641, 16.508], [5.21, 6.528, 7.675], [1.312, 7.879, 10.015], [7.118, 2.512, 14.481], [7.77, 8.082, 8.169], [5.322, 7.051, 11.059], [9.276, 7.007, 10.079], [9.162, 8.438, 5.921], [3.307, 0.58, 8.049], [7.941, 6.824, 9.166], [1.653, 1.395, 16.143], [7.889, 3.655, 19.038], [0.934, 4.253, 6.142], [5.276, 3.344, 12.834], [4.21, 3.451, 8.935], [7.516, 1.272, 9.832], [8.876, 1.568, 10.751], [1.011, 9.31, 9.275], [6.078, 10.047, 11.599], [0.987, 2.714, 5.521], [4.3, 3.362, 10.559], [1.383, 4.032, 7.672], [1.86, 5.415, 5.509], [4.829, 0.07, 7.797], [1.121, 2.977, 10.158], [7.072, 10.276, 10.335], [2.594, 0.757, 6.594], [7.766, 3.491, 6.589], [10.297, 1.439, 13.025], [0.278, 0.039, 5.713], [2.464, 6.873, 5.979], [7.1, 9.96, 12.866], [0.528, 1.597, 7.902], [0.25, 6.982, 10.825], [1.073, 1.298, 6.372], [4.843, 3.373, 19.992], [0.558, 4.292, 15.229], [9.159, 5.144, 19.494], [2.472, 8.685, 23.196], [1.002, 8.688, 21.803], [10.253, 2.094, 17.851], [8.973, 8.696, 21.596], [2.474, 1.683, 23.196], [3.598, 8.585, 19.347], [9.844, 10.44, 19.625], [5.305, 5.263, 18.073], [1.326, 10.436, 23.617], [8.289, 1.861, 15.445], [2.473, 5.181, 23.194], [10.39, 3.434, 22.081], [8.943, 6.845, 14.637], [7.727, 5.186, 23.18], [3.771, 6.934, 23.566], [5.136, 6.935, 22.091], [8.988, 1.956, 19.389], [3.77, 10.434, 23.571], [7.772, 6.617, 19.488], [3.19, 3.028, 14.57], [2.526, 6.734, 19.345], [8.973, 1.685, 21.599], [10.451, 5.335, 17.916], [1.005, 5.184, 21.798], [5.134, 10.435, 22.093], [3.858, 5.104, 19.402], [1.739, 7.174, 16.199], [1.862, 9.08, 18.37], [3.88, 9.701, 15.145], [3.719, 8.689, 21.61], [5.834, 1.528, 14.797], [7.213, 6.624, 16.594], [2.012, 1.2, 19.05], [10.278, 6.999, 19.983], [6.248, 8.686, 21.797], [5.137, 3.434, 22.09], [3.835, 1.684, 19.358], [4.588, 1.776, 17.526], [6.251, 1.683, 21.804], [7.17, 8.882, 18.544], [10.392, 6.935, 22.079], [8.815, 8.538, 19.503], [9.024, 6.938, 23.549], [6.58, 10.433, 23.615], [7.726, 8.686, 23.182], [8.976, 5.187, 21.596], [1.014, 7.084, 18.084], [1.326, 3.435, 23.617], [9.022, 10.438, 23.559], [3.722, 1.682, 21.61], [4.561, 10.345, 19.852], [6.194, 7.106, 18.293], [7.73, 1.214, 17.916], [7.728, 1.684, 23.186], [10.388, 10.438, 22.083], [3.771, 3.431, 23.566], [3.722, 7.531, 15.425], [0.824, 0.31, 17.768], [6.251, 5.186, 21.796], [6.581, 3.439, 23.612], [1.329, 6.932, 23.612], [9.815, 8.143, 17.78], [9.021, 3.437, 23.552], [3.835, 4.715, 13.451], [3.722, 5.181, 21.61], [6.718, 6.052, 14.806], [1.004, 1.686, 21.801], [6.582, 6.937, 23.61], [4.955, 7.072, 19.974], [5.072, 0.854, 11.76], [2.679, 6.482, 13.916], [6.301, 3.294, 17.506], [5.695, 7.794, 14.631], [1.013, 3.634, 17.203], [4.723, 5.579, 15.12], [5.884, 9.874, 14.537], [0.568, 6.306, 14.288], [1.155, 2.582, 14.199], [2.645, 3.938, 18.402], [4.389, 7.973, 17.496], [3.768, 1.35, 15.689], [7.811, 2.492, 13.005], [9.456, 9.709, 11.968], [9.892, 3.787, 11.978], [1.95, 4.002, 12.544], [8.67, 8.247, 16.114], [5.302, 8.639, 11.511], [7.379, 9.868, 15.955]]}, "structure_after_r2SCAN": {"cell_angstrom": [10.5, 10.5, 29.0], "elements": "O O Si O Si O Si O O O O Si O Si O O Si O O O O O O Si O O O O Si O O O Si Si Si O O Si O O Si O Si O O Si Si O O Si O Si Si O Si Si O O O O O O O O O O O Si O O Si Si O O Hf Hf O O O Hf Hf O O O O Hf Hf O Hf O Hf Hf O O O O O O O Hf Hf O O O O O O O O O Hf Hf O O O Hf Hf O O Hf O Hf O O O O Hf O Hf Hf O Hf Hf O O O O O Hf O Hf O O O O O Ca O In O In In In O O In O Ca O O In O O", "tags": "0000110011101101010100000011000010000101101100111010111101000110010010101112212211121221222121112122111121111221121212222122211122211222121212211111111111111111111", "positions_angstrom": [[2.664, 7.051, 7.6], [5.564, 3.476, 8.071], [6.219, 0.589, 7.101], [2.446, 10.055, 9.011], [5.309, 2.431, 11.405], [6.551, 2.404, 10.374], [6.163, 3.412, 6.57], [1.375, 8.033, 5.567], [9.35, 10.633, 16.046], [6.784, 6.692, 10.234], [0.03, 7.538, 12.323], [8.824, 4.387, 7.388], [5.342, 6.09, 12.387], [9.099, 2.369, 12.123], [7.292, 1.156, 8.213], [0.91, 5.538, 10.758], [5.41, 6.345, 6.077], [4.135, 6.877, 10.038], [6.736, 7.254, 5.768], [0.015, 10.018, 10.258], [0.376, 8.959, 7.818], [8.032, 5.595, 8.068], [9.531, 3.603, 8.629], [0.558, 3.048, 8.651], [3.46, 4.846, 8.649], [6.916, 9.828, 6.366], [6.552, 4.292, 14.691], [9.978, 3.65, 19.721], [0.179, 8.973, 6.22], [4.008, 6.889, 5.383], [3.392, 2.081, 8.671], [5.607, 4.732, 5.753], [0.837, 4.063, 11.323], [7.649, 8.38, 6.558], [3.836, 6.4, 8.526], [9.908, 4.815, 6.248], [5.872, 1.86, 6.104], [7.889, 0.873, 16.223], [5.21, 6.528, 7.675], [1.365, 7.867, 9.971], [6.593, 2.748, 14.088], [7.77, 8.082, 8.169], [5.405, 7.028, 11.038], [9.339, 6.972, 10.008], [9.162, 8.438, 5.921], [3.307, 0.58, 8.049], [7.983, 6.82, 9.144], [1.394, 1.371, 15.826], [7.635, 3.841, 18.692], [0.934, 4.253, 6.142], [5.326, 3.255, 12.805], [4.21, 3.451, 8.935], [7.54, 1.266, 9.8], [8.884, 1.616, 10.674], [1.016, 9.308, 9.272], [6.128, 10.017, 11.514], [0.987, 2.714, 5.521], [4.289, 3.372, 10.57], [1.383, 4.032, 7.672], [1.86, 5.415, 5.509], [4.829, 0.07, 7.797], [1.111, 2.991, 10.148], [7.133, 10.258, 10.281], [2.594, 0.757, 6.594], [7.766, 3.491, 6.589], [10.154, 1.469, 12.987], [0.278, 0.039, 5.713], [2.464, 6.873, 5.979], [7.085, 9.968, 12.82], [0.528, 1.597, 7.902], [0.275, 7.023, 10.796], [1.073, 1.298, 6.372], [4.584, 3.558, 19.707], [0.335, 4.404, 15.069], [8.872, 5.321, 19.178], [2.175, 8.868, 22.877], [0.704, 8.871, 21.483], [9.949, 2.239, 17.528], [8.675, 8.879, 21.276], [2.177, 1.866, 22.876], [3.333, 8.772, 19.047], [9.579, 10.623, 19.328], [5.074, 5.417, 17.789], [1.029, 10.62, 23.297], [7.676, 2.199, 15.326], [2.176, 5.364, 22.874], [10.093, 3.618, 21.761], [8.644, 7.033, 14.296], [7.43, 5.37, 22.861], [3.474, 7.117, 23.246], [4.839, 7.119, 21.771], [8.701, 2.134, 19.087], [3.473, 10.618, 23.252], [7.514, 6.797, 19.11], [3.058, 3.269, 14.667], [2.251, 6.863, 18.955], [8.676, 1.869, 21.279], [10.164, 5.545, 17.607], [0.708, 5.367, 21.478], [4.837, 10.618, 21.773], [3.627, 5.281, 19.107], [1.375, 7.369, 15.871], [1.583, 9.233, 18.095], [3.548, 9.812, 14.897], [3.421, 8.872, 21.291], [5.437, 1.609, 14.577], [6.932, 6.965, 16.234], [1.696, 1.34, 18.634], [9.993, 7.202, 19.652], [5.951, 8.87, 21.477], [4.84, 3.618, 21.77], [3.481, 1.918, 19.061], [4.381, 1.919, 17.318], [5.953, 1.867, 21.484], [6.774, 9.086, 18.4], [10.094, 7.119, 21.759], [8.481, 8.74, 19.191], [8.726, 7.122, 23.229], [6.283, 10.617, 23.295], [7.428, 8.87, 22.862], [8.679, 5.371, 21.276], [0.696, 7.311, 17.806], [1.029, 3.619, 23.297], [8.724, 10.622, 23.239], [3.425, 1.866, 21.29], [4.212, 10.542, 19.546], [5.928, 7.276, 17.937], [7.449, 1.325, 17.719], [7.431, 1.868, 22.866], [10.091, 10.622, 21.764], [3.473, 3.614, 23.246], [3.461, 7.693, 15.2], [0.451, 0.394, 17.461], [5.953, 5.37, 21.476], [6.284, 3.622, 23.292], [1.032, 7.116, 23.292], [9.539, 8.491, 17.454], [8.724, 3.62, 23.232], [3.672, 4.775, 13.512], [3.425, 5.365, 21.29], [6.473, 6.301, 14.38], [0.707, 1.87, 21.482], [6.285, 7.121, 23.29], [4.663, 7.24, 19.657], [5.07, 0.797, 11.67], [2.475, 6.418, 13.703], [6.082, 3.442, 17.116], [5.336, 7.995, 14.308], [0.73, 3.803, 17.088], [4.496, 5.835, 15.043], [5.573, 10.037, 14.295], [0.336, 6.391, 14.16], [0.982, 2.663, 14.137], [2.417, 3.982, 18.219], [4.103, 8.134, 17.183], [3.502, 1.391, 15.563], [7.674, 2.52, 12.846], [9.491, 9.769, 12.054], [9.827, 3.819, 11.931], [1.901, 3.859, 12.515], [8.389, 8.503, 15.742], [5.345, 8.624, 11.399], [6.993, 10.053, 15.778]]}, "run_times": ["melt and quench of 2 cells with the learned potential PET-MAD, 64 runs (163 atoms): 2,152 to 5,158 s each on 4 vCPUs (AMD EPYC, Intel Xeon).", "r²SCAN relaxation, 127 runs (163 atoms): 127 to 1,056 s each on 16 vCPUs (AMD EPYC, Intel Xeon).", "HSE06 single point, 4 runs (163 atoms): 449 to 488 s each on 16 vCPUs (AMD EPYC)."]}